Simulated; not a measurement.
{"formula": "Ra2Fe(HP2O7)(P2O7)", "space_group": "P1", "property": "altermagnetism and spin splitting", "method": {"name": "r²SCAN+U (U = 2.5 eV on Fe)", "program": "dft", "known_error": "Its classing of a given order agreed with a second analysis for all 137 antiferromagnets in our tests, so it is as sure as the calculated order and structure."}, "notes": ["The values leave out spin–orbit coupling.", "The remaining notes are on the crystal's structure and ground state.", "Nearly all the compounds of Ra from which the hull is built are copies of like elements' compounds, so a missing competing phase is likelier than usual.", "In our tests on oxides, the gap in r²SCAN with a U missed measured ones by 0.5 eV on average, and was about as often too wide as too narrow.", "r²SCAN+U can choose the wrong magnetic order, or give one to a crystal that really has none."], "caution": "The crystal's structure or ground state is in some doubt; see the notes after the results.", "values": {"is_altermagnet": false, "largest_spin_moment_within_a_sphere_μB": 4.07}, "structure": {"cell": {"a": 4.885, "b": 7.776, "c": 8.738, "alpha": 108.3, "beta": 97.16, "gamma": 105.78}, "sites": [["Ra", "1a", 0, 0, 0], ["Ra", "1a", 0.3131, 0.9452, 0.4819], ["Fe", "1a", 0.1514, 0.468, 0.7342], ["H", "1a", 0.1849, 0.4903, 0.2272], ["P", "1a", 0.5346, 0.6346, 0.1083], ["P", "1a", 0.6055, 0.2876, 0.8768], ["P", "1a", 0.7025, 0.648, 0.5965], ["P", "1a", 0.7794, 0.2984, 0.3613], ["O", "1a", 0.3158, 0.6173, 0.2225], ["O", "1a", 0.383, 0.5991, 0.606], ["O", "1a", 0.4108, 0.6696, 0.9561], ["O", "1a", 0.4138, 0.3103, 0.7374], ["O", "1a", 0.4894, 0.143, 0.2716], ["O", "1a", 0.4959, 0.0868, 0.8773], ["O", "1a", 0.5688, 0.4261, 0.049], ["O", "1a", 0.7302, 0.506, 0.4256], ["O", "1a", 0.8118, 0.8484, 0.594], ["O", "1a", 0.818, 0.7887, 0.2054], ["O", "1a", 0.8953, 0.6286, 0.7381], ["O", "1a", 0.898, 0.2671, 0.5193], ["O", "1a", 0.9267, 0.3429, 0.8726], ["O", "1a", 0.9934, 0.3203, 0.2521]], "relaxed_in": "r²SCAN+U (U = 2.5 eV on Fe)", "starting_structure": "a guess, made by putting other elements into another crystal's structure, with its cell estimated from like compounds, by learned potentials and a fit to DFT's volumes"}, "ground_state": {"method": "r²SCAN+U", "program": "dft", "energy_above_hull_meV_per_atom": 0, "magnetic_order": "antiferromagnetic"}, "notes_on_the_results": {"notes": ["In the calculated order, spins are opposed in all of the Fe–Fe pairs at 4.89 Å. The real crystal's pattern can be another.", "It isn't an altermagnet, since a translation takes one spin's atoms to the other's, which makes the two spins' bands the same at every k-point. None of the orders that were searched is one.", "The remaining notes are on the crystal's structure and ground state.", "The crystal's relaxation moved far from the starting structure."]}}